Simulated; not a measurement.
{"formula": "Ir2In3", "space_group": "P-3m1", "property": "Bader charges", "method": {"name": "r²SCAN, with Bader's analysis of the density", "program": "our DFT code", "known_error": "In our tests on over 100 crystals, our DFT code's and VASP's mean charges of an element differed by 0.01 e in the median, and by about 0.3 e at most, in perchlorates, where our DFT code's match a calculation with all the electrons."}, "notes": ["Sites are numbered by element in the order of the structure's list, and are given only where an element's atoms differ by 0.05 e or more.", "A Bader charge is not an oxidation state: in a salt it's usually smaller, and in an alloy it also counts how the atoms share the space.", "Our own script averages the atoms' charges, and gives any maximum of the density on a bond between two like atoms of a non-metal or metalloid to those atoms.", "Electrons between the atoms, as in an electride, count as an atom's unless the density has a maximum there.", "The values leave out spin–orbit coupling."], "values": {"mean_charges_e": {"Ir": -1.09, "In": 0.73}, "charges_of_unlike_sites_e": {"In1": 0.77, "In2": 0.71}, "mean_basin_volumes_Å3": {"Ir": 22.3, "In": 17.5}}, "structure": {"cell": {"a": 4.509, "c": 5.517}, "sites": [["Ir", "2d", "1/3", "2/3", 0.1497], ["In", "1a", 0, 0, 0], ["In", "2d", "1/3", "2/3", 0.6435]], "relaxed_in": "r²SCAN", "starting_structure": "a calculated one from the Alexandria database"}, "ground_state": {"method": "r²SCAN", "program": "our DFT code", "energy_above_hull_meV_per_atom": 24, "magnetic_order": "none"}, "run_times": {"this_property": ["Our DFT code, r²SCAN single point with Bader charges (5 atoms, 972 k-points): 12 s on 4 vCPUs (AMD EPYC)."]}}